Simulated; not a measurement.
{"formula": "BaFe2O4", "space_group": "P6_322", "property": "effective masses", "method": {"name": "r²SCAN+U without spin–orbit coupling or phonons, as the bare bands' conductivity masses, averaged over each edge's carriers at 300 K", "program": "The DFT code and BoltzTraP2 26.3.1"}, "notes": ["A carrier's mass is the harmonic mean over directions.", "The distance to the next band is the least at one k-point, among the states within 0.1 eV of the edge.", "The moments are held in their order, which a real crystal may have lost at 300 K. Another order, even of nearly the same energy, can halve or double a heavy mass.", "These masses can depend strongly on the U, and with the same U two codes differed by a quarter in one of our tests. Real carriers in such a crystal may hop as small polarons, which are left out.", "The remaining notes are on the crystal's structure and ground state.", "In our tests on oxides, the gap in r²SCAN with a U missed measured ones by 0.5 eV on average, and was about as often too wide as too narrow.", "r²SCAN+U can choose the wrong magnetic order, or give one to a crystal that really has none."], "caution": "Some of these results are doubtful; see the notes after them.", "values": {"electron_mass_mₑ": 12, "electron_masses_by_direction_mₑ": {"in the ab plane": 24, "along c": 6.0}, "electron_density_of_states_mass_mₑ": 6.2, "effective_density_of_conduction_states_at_300_K_per_cm3": 3.9e+20, "conduction_bottom_at": "Γ", "distance_to_the_next_conduction_band_of_its_spin_eV": 0.0, "hole_mass_mₑ": 5.0, "hole_masses_by_direction_mₑ": {"in the ab plane": 3.6, "along c": 21}, "hole_density_of_states_mass_mₑ": 11, "effective_density_of_valence_states_at_300_K_per_cm3": 9.1e+20, "valence_top_at": "K", "distance_to_the_next_valence_band_of_its_spin_eV": 0.0}, "structure": {"cell": {"a": 5.399, "c": 9.04}, "sites": [["Ba", "2b", 0, 0, 0.25], ["Fe", "4f", "1/3", "2/3", 0.0469], ["O", "2c", "1/3", "2/3", 0.25], ["O", "6g", 0.328, 0, 0]], "relaxed_in": "r²SCAN+U (U = 2.5 eV on Fe)", "starting_structure": "a calculated one from the Materials Project"}, "ground_state": {"method": "r²SCAN+U", "program": "dft", "energy_above_hull_meV_per_atom": 31, "magnetic_order": "antiferromagnetic"}, "notes_on_the_results": {"notes": ["Two bands of one spin meet at the valence top.", "The remaining notes are on the crystal's structure and ground state.", "The crystal lies 31 meV per atom above another structure of this formula, one from the Materials Project in space group Cmc2_1."], "on_the_method": {"known_error": "We have no test on magnets or on bands as narrow as its electrons' and holes', whose masses depend strongly on the functional and the U, and whose real carriers often hop as small polarons."}}, "run_times": {"this_property": ["r²SCAN+U single point with band energies, 6 runs (14 atoms, 196 k-points, spin-polarised): from 13 s (bands at 5 k-points) to 94 s (bands at 320 k-points) on 16 vCPUs (AMD EPYC), summing to 4.7 min.", "r²SCAN+U single point with band energies (14 atoms, 196 k-points, bands at 1 k-point, spin-polarised): 30 s on 4 vCPUs (AMD EPYC).", "BoltzTraP2, band interpolation and Boltzmann transport (14 atoms, 28 bands, 198 irreducible k-points): 63 s on 4 vCPUs (AMD EPYC).", "Together these used 81 vCPU-minutes."]}}